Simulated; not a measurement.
{"formula": "ZnIn2Se4", "space_group": "Fd-3m", "property": "spin–orbit splittings at the band edges", "method": {"name": "r²SCAN with spin–orbit coupling", "program": "dft", "known_error": "In our tests on 11 semiconductors with no atom heavier than tellurium, r²SCAN's split-off energies were typically 5% under the measured ones (in Carrier and Wei, arXiv:cond-mat/0403409), while its gaps are usually too narrow, and its spin splittings have had only one test against measurement (Sakano et al., arXiv:1205.3005)."}, "notes": ["The bands, and so the gap, were made self-consistent with spin–orbit coupling, with no atom moved.", "The crystal has an inversion, which with time reversal keeps every level twofold, so no band's spins are split."], "caution": "The crystal's structure or ground state is in some doubt; see the notes after the results.", "structure": {"origin_choice": 2, "cell": {"a": 11.119}, "sites": [["Zn", "8a", 0.125, 0.125, 0.125], ["In", "16d", 0.5, 0.5, 0.5], ["Se", "32e", 0.2539, 0.2539, 0.2539]], "relaxed_in": "r²SCAN+rVV10", "starting_structure": "a calculated one from the Alexandria database"}, "values": {"r²SCAN_gap_without_the_coupling_eV": 0.83, "r²SCAN_gap_with_the_coupling_eV": 0.77, "valence_top_at": "L", "conduction_bottom_at": "Γ", "valence_spin_splitting_meV": 0, "valence_spin_splitting_coefficient_α_eV_Å": 0, "conduction_spin_splitting_meV": 0, "conduction_spin_splitting_coefficient_α_eV_Å": 0}, "measured": ["Measured on ZnIn2Se4 (defect chalcopyrite, I-4): band gap 1.82 eV (298 K).", "Measured on ZnIn2Se4 (defect chalcopyrite, I-4): band gap 1.82 eV (photoelectric).", "Measured on ZnIn2Se4 (I-4): band gap 1.82 eV."], "ground_state": {"method": "r²SCAN+rVV10", "program": "dft", "energy_above_hull_meV_per_atom": 27, "magnetic_order": "none"}, "notes_on_the_results": {"notes": ["Without the coupling, neither edge is a threefold level that lies clear of the other bands, so no split-off energy is given.", "The remaining notes are on the crystal's structure and ground state.", "The crystal lies 27 meV per atom above another structure of this formula, a measured one (COD 1537376) in space group I-4.", "At its size, the gap in r²SCAN+rVV10 is typically 20 to 40% too narrow, by our tests, and can be under half the real one."]}, "run_times": {"this_property": ["r²SCAN single point, 2 runs (14 atoms): 7 s (3×3×3 k-mesh) and 11 s (5×5×5 k-mesh) on 4 vCPUs (Intel Xeon).", "r²SCAN single point with band energies, 2 runs (14 atoms, 4×4×4 k-mesh): 10 s (bands at 9 k-points) and 22 s (bands at 33 k-points) on 4 vCPUs (Intel Xeon).", "r²SCAN+SOC single point with band energies (14 atoms, 4×4×4 k-mesh, with a search for the band edges over many further k-points): 10 s on 16 vCPUs (AMD EPYC).", "Together these used 6.0 vCPU-minutes."]}}